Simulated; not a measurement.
{"formula": "RbH", "space_group": "Fm-3m", "property": "point defect", "of": {"defect": "Dy on Rb's site"}, "method": {"name": "HSE06 supercell at one k-point, with the atoms held where r²SCAN+rVV10 left them after a search in PBEsol, and corrected for its size, with the 4f electrons of Dy held in the core, as many as Dy³⁺ has", "program": "VASP 6.6.1, with our DFT code for the band gap and the permittivities, and pydefect 0.10.1 for the correction", "known_error": "This sort of defect wasn't checked systematically, but donors' levels deeper than 0.1 eV were 0.3 eV from measured ones on average, and anion vacancies' 0.5 eV; any level at which the 4f shell of Dy gains or loses an electron is missing, and so is any charge that needs one."}, "notes": ["Charges from +2 to 0 were calculated, in a supercell of 54 atoms whose images lie 12.6 Å apart. There, at one mean-value k-point, away from Γ, VASP relaxed ten defect structures with PBEsol, and then, with r²SCAN+rVV10, the best at each charge that the defect held. A relaxation stops, often at its first step in the second functional, once it is predicted to gain under 4 meV more in the first or 8 meV in the second, and that gain is counted. One that runs out of steps may have up to 50 meV left. The size correction (after Kumagai and Oba) uses a static permittivity of 7.2.", "Each charge's spin was chosen at a k-point that splits degenerate levels, and in PBEsol unless another came close there, so a higher one may be the true one. Only the nearest neighbours are listed, so longer bonds may be left out.", "The remaining notes are on the crystal's structure and ground state.", "The gap in r²SCAN+rVV10 is typically 20 to 30% too narrow, by our tests."], "caution": "Some of these results are doubtful; see the notes after them.", "values": {"host_band_gap_eV": 3.9, "stable_charges": [2, 1, 0], "further_charges_may_be_stable": true, "transition_levels": [{"charges": "+2/+1", "above_valence_band_eV": 2.76, "below_conduction_band_eV": 1.14}, {"charges": "+1/0", "above_valence_band_eV": null, "below_conduction_band_eV": null}]}, "structure": {"cell": {"a": 5.948}, "sites": [["Rb", "4a", 0, 0, 0], ["H", "4b", 0.5, 0.5, 0.5]], "relaxed_in": "r²SCAN+rVV10", "starting_structure": "a measured one, of the deuterated compound, from the Crystallography Open Database"}, "ground_state": {"method": "r²SCAN+rVV10", "program": "our DFT code", "energy_above_hull_meV_per_atom": 0, "magnetic_order": "none"}, "notes_on_the_results": {"notes": ["VASP then ran HSE06 on three of the defect's structures and on the perfect cell, with the atoms held. Those are the states that were stable in r²SCAN or might become so, and the hybrid hasn't tested any other charge. The valence-band top is the perfect cell's highest level, moved by r²SCAN's step from its k-point to the true top, and the gap of 3.9 eV is HSE06's by our DFT code.", "A carrier is widely spread in the hybrid. In so small a cell its exchange with itself and the size correction then make its level too deep, so that isn't settled.", "As the Fermi level rises through the gap, the defect's charge goes from +2 to +1, then 0. (+2/+1) lies 2.76 eV above the valence-band top and 1.14 eV below the conduction-band bottom. (+1/0) isn't settled, and came out 3.51 eV above the valence-band top and 0.39 eV below the conduction-band bottom. No negative state was found to be stable in the gap.", "Counting from the valence-band top, the study from r²SCAN+rVV10's energies, in the same gap, has (+2/+1) at 2.67 eV; (+1/0) at 3.60 eV.", "At a charge of +2, it has 6 H at 2.22 Å, where Rb had 6 H at 2.97 Å, and 6 H atoms have moved 0.7 to 0.8 Å towards the defect's site. At a charge of +1, with one unpaired electron and 63% of the atoms' spin on one Dy, it has 6 H at 2.28 Å, where Rb had 6 H at 2.97 Å, and 6 H atoms have moved 0.7 Å towards the defect's site. At a charge of 0, with two unpaired electrons and 41% of the atoms' spin on one Dy, it has 6 H at 2.28 Å, where Rb had 6 H at 2.97 Å, and 6 H atoms have moved 0.7 Å towards the defect's site.", "At a charge of 0 a carrier has a wide orbital, which in so small a cell gains up to 0.09 eV too much by exchange with itself, so it may be bound that much less.", "The 4f electrons of Dy are held in the core, so any band edge, level or trapping that they would bring is left out. No run was made at a negative charge, since the search stops where PBEsol shows no level of the defect's own for more electrons, so such a state isn't ruled out.", "HSE06 often makes so wide a gap too narrow, by a few tenths of an eV or, in the widest, by over 2 eV, so levels may lie further from one edge or both than is given, and one just inside the true gap may be missed.", "The remaining notes are on the crystal's structure and ground state.", "Learned potentials relaxed some other structures of this formula and put them higher, and DFT didn't calculate them, so one may still be lower."]}, "run_times": {"this_property": ["Our DFT code, r²SCAN single point, 2 runs (2 atoms): 3 s (6×6×6 k-mesh) and 4 s (9×9×9 k-mesh) on 4 vCPUs (AMD EPYC).", "Our DFT code, r²SCAN single point with band energies, 2 runs (2 atoms, 6×6×6 k-mesh): 4 s (bands at 47 k-points) and 4 s (bands at 3 k-points) on 4 vCPUs.", "Our DFT code, HSE06 single point with band energies (2 atoms, 5×5×5 k-mesh, bands at 1 k-point): 5 s on 16 vCPUs (AMD EPYC).", "Our DFT code, r²SCAN single point with band energies (2 atoms, 7×7×7 k-mesh, bands at 4 k-points): 4 s on 4 vCPUs (AMD EPYC).", "Our DFT code, r²SCAN DFPT Γ-point phonons, permittivity and Born charges with their ground state (2 atoms, 6×6×6 k-mesh, further k-points of its own for the field's response): 8 s on 4 vCPUs (AMD EPYC).", "pydefect, finite-size charge corrections, 9 runs: 2 s each on 4 vCPUs, summing to 18 s.", "Its runs, timed or not, include those on the perfect crystal, and the semilocal search for the defect's structures."]}}